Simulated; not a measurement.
{"formula": "CeSn3", "space_group": "Pm-3m", "property": "a first look at the mean thermal expansion and, from orthorhombic up, each axis's", "method": {"name": "quasi-harmonic phonons in a learned potential, starting from the crystal as relaxed in r²SCAN", "program": "the learned potential PET-OMat", "settings": {"potential": "PET-OMat"}, "run_in": "PET-OMat", "by_quantity": ["bulk modulus: PET-OMat, Reuss's bound at 300 K, on a structure that the potential relaxed and DFT didn't", "Grüneisen parameter, linear thermal expansion: PET-OMat, quasi-harmonic to first order, on a structure that the potential relaxed and DFT didn't, at 300 K", "heat capacity: PET-OMat, quasi-harmonic to first order, at constant pressure, on a structure that the potential relaxed and DFT didn't, at 300 K", "mean linear thermal expansion: PET-OMat, quasi-harmonic to first order, on a structure that the potential relaxed and DFT didn't"], "in_general": "The potential, not DFT, relaxes the crystal, whose phonons are calculated with it pulled and pushed. Grüneisen's relation gives the expansion, at the volume of 0 K. A potential's phonons can change erratically with strain. Which axis expands most is often wrong. The potential gives the forces and stresses. Our own scripts relax the crystal and take its compliance and force constants by finite differences, phonopy interpolates those, and the scripts sum over the modes.", "caveats": ["This first-order formula was chosen here over the full quasi-harmonic one because it matched measured expansions better, and this crystal may have been among those compared."]}, "notes": ["Thermal expansion, quasi-harmonic to first order, in the learned potential PET-OMat, which learned PBE. The potential itself relaxed the crystal, to 26.31 Å³ per atom, and every value here is for that structure, which DFT didn't relax. The phonons are on a dense mesh, with the crystal pulled and pushed a little. It leaves out electrons, spins, defects, melting and other changes of phase, and any anharmonicity beyond the modes' shift with strain. PET-OMat takes no spins as input, and learned mostly from parallel ones."], "values": {"mean_linear_thermal_expansion_at_300_K_by_a_learned_potential_in_10⁻⁶/K": 17.6, "mean_linear_thermal_expansion_from_300_to_1000_K_by_a_learned_potential_in_10⁻⁶/K": 17.8, "mean_Grüneisen_parameter_at_300_K_by_a_learned_potential": 1.99, "thermal_pressure_coefficient_at_300_K_by_a_learned_potential_in_MPa/K": 3.07, "Reuss_bulk_modulus_at_300_K_by_a_learned_potential_in_GPa": "55.0 (and 59.0 at 0 K without vibrations)", "heat_capacity_at_constant_pressure_at_300_K_by_a_learned_potential_in_J/(K·mol_of_atoms)": 25.3, "thermal_expansion_along_a_at_300_K_by_a_learned_potential_in_10⁻⁶/K": 17.6, "thermal_expansion_along_b_at_300_K_by_a_learned_potential_in_10⁻⁶/K": 17.6, "thermal_expansion_along_c_at_300_K_by_a_learned_potential_in_10⁻⁶/K": 17.6}, "structure": {"cell": {"a": 4.737}, "sites": [["Ce", "1a", 0, 0, 0], ["Sn", "3c", 0, 0.5, 0.5]], "relaxed_in": "r²SCAN", "starting_structure": "a measured one from the Crystallography Open Database"}, "notes_on_the_results": {"notes": ["At 300 K the mean linear coefficient is 17.6 × 10⁻⁶/K. The mean coefficient is 15.3 at 100 K, 17.2 at 200 K, 17.7 at 400 K, 17.8 at 500 K, 17.9 at 700 K and 17.9 at 1000 K, and averages 17.8 from 300 to 1000 K. The modes and the stiffness are kept as at 0 K, so a real crystal's coefficient usually rises further when hot.", "At 300 K the coefficient is the mean Grüneisen parameter, 1.99, times the heat capacity, 1.54 J/(K cm³), over three times the bulk modulus, 58.1 GPa by Reuss's bound, all at the volume that zero-point motion gives at 0 K. The first two multiply to the thermal pressure coefficient, by which the pressure rises at fixed volume: 3.07 MPa/K.", "The lowest third of the modes, at 62 cm⁻¹ on average and with 68% of their kinetic energy on Sn, have a Grüneisen parameter of 1.81, and add 5.4 × 10⁻⁶/K to the mean coefficient. For the middle third (92 cm⁻¹, 86% on Sn) those are 2.01 and 5.9, and for the highest (124 cm⁻¹, 72% on Sn) 2.16 and 6.3.", "Zero-point motion changes the static crystal's volume by +0.36%, and warming to 300 K by a further +1.29%. That takes the bulk modulus from the static crystal's 59.0 GPa to 55.0. The heat capacity at 300 K is 24.5 J/(K·mol of atoms) at constant volume, and 25.3 at constant pressure."]}, "run_times": {"this_calculation": ["The learned potential PET-OMat, relaxation (4 atoms): 8 s on 4 vCPUs (AMD EPYC).", "The learned potential PET-OMat, relaxation, and quasi-harmonic phonons in supercells (4-atom unit cell): 20 s on 4 vCPUs (AMD EPYC).", "Together these used 1.9 vCPU-minutes."]}}